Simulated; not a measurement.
{"formula": "CuGaAlO4", "space_group": "P4_122", "property": "magnetic ground state among collinear orders", "method": {"name": "r²SCAN+U (U = 3 eV on Cu)", "program": "dft", "known_error": "It can choose the wrong order, or give one to a crystal that really has none, and on three antiferromagnets of divalent Cu in our tests, r²SCAN with a U made the strongest coupling 1.3 to 1.9 times the measured one. Its competing phases and elements may have used any of our builds. Put on one zero, their energies agreed within 0.13 meV per atom in nine of ten, but about one magnetic run in fifty ended in another state."}, "notes": ["The moments are spins alone, and a site's is that within a sphere whose radius is about 0.4 of its atom's shortest bond.", "A label such as O1 counts that element's sites, in the structure's order.", "In our tests on ten oxides and oxychlorides of divalent Cu, the gap in r²SCAN with a U missed measured ones by 0.4 eV on average, and was from 1.0 too narrow to 0.4 too wide."], "caution": "Some of these results are doubtful; see the notes after them.", "structure": {"cell": {"a": 5.688, "c": 8.438}, "sites": [["Cu", "4a", 0, 0.2431, 0], ["Ga", "4c", 0.2558, 0.2558, 0.375], ["Al", "4b", 0.5, 0.2457, 0], ["O", "8d", 0.0216, 0.2655, 0.7361], ["O", "8d", 0.2648, 0.4826, 0.9849]], "relaxed_in": "r²SCAN+U (U = 3 eV on Cu)", "starting_structure": "a calculated one from the Open Quantum Materials Database"}, "values": {"magnetic_order": "antiferromagnetic", "kind_of_order_is_decided_in_this_method": true, "net_moment_μB_per_formula_unit": 0.0, "site_moments_μB": {"Cu": [0.72, -0.72], "O1": [0.06, -0.06], "O2": [0.06, -0.06]}, "list_of_orders": [{"order": "the ground state's order (spins opposed in all of the Cu–Cu pairs at 2.88 Å, none at 4.99 Å and all at 5.13 Å)", "energy_meV_per_magnetic_atom": -13.8}, {"order": "spins opposed in half of the Cu–Cu pairs at 2.88 Å, half at 4.99 Å and none at 5.13 Å", "energy_meV_per_magnetic_atom": -13.5}, {"order": "spins opposed in none of the Cu–Cu pairs at 2.88 Å, all at 4.99 Å and all at 5.13 Å", "energy_meV_per_magnetic_atom": -13.2}, {"order": "spins opposed in none of the Cu–Cu pairs at 2.88 Å, half at 4.99 Å and half at 5.13 Å", "energy_meV_per_magnetic_atom": -6.5}, {"order": "parallel spins", "energy_meV_per_magnetic_atom": 0}]}, "ground_state": {"method": "r²SCAN+U", "program": "dft", "energy_above_hull_meV_per_atom": 10}, "notes_on_the_results": {"notes": ["By their coarse meshes of k-points, the list's energies can be several meV off.", "Spins are opposed in all of the Cu–Cu pairs at 2.88 Å.", "This is the lowest state found from nine collinear starts. The list's distances and energies, per Cu, are from rougher runs with fewer k-points, on the structure relaxed from parallel spins. With the two compared states relaxed and with the full k-points, this state lies 13.9 meV per Cu below parallel spins. The list leaves out further states, from +0.2 up.", "The electrons with a U may settle in several states, and this is the lowest that a search found in this cell."]}}